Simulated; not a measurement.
{"formula": "CuScOSe", "space_group": "P4/nmm", "property": "Seebeck coefficient against doping and temperature", "of": {"carriers": "holes"}, "method": {"name": "Boltzmann equation at a constant relaxation time, on r²SCAN's bands with spin–orbit coupling", "program": "The DFT code and BoltzTraP2 26.3.1", "known_error": "In our only tests with gaps over 1 eV in r²SCAN, on three oxides and TiCoSb, whose gaps reach 2.2 eV, it fell short of all 14 measured coefficients, typically by a third. Our checks add no k-points between the lines that a note describes, so a value can occasionally be off by several times what they show, above all where many bands cross near an edge, as in a supercell."}, "notes": ["Each mass is that of one parabolic band with as many holes and the same conductivity or Seebeck coefficient.", "The values without an axis are for grains of all orientations side by side.", "While one sign of carrier conducts, the coefficient depends on how the relaxation time changes with energy, and not on its length. The second set of values has scattering in proportion to the density of states, which in doped crystals missed measurements by more, nearly always falling short, and sometimes had the wrong sign.", "Doping only moves the Fermi level in the static crystal's bands, which is crude at 10²¹ per cm³. Phonon drag and polarons are left out, and whether the crystal can be so doped or so heated isn't calculated.", "The remaining notes are on the crystal's structure and ground state.", "r²SCAN puts Cu's and Ag's filled d levels too high, so such a compound's gap is typically 0.6 to 1.1 eV too narrow, and can close."], "caution": "Some of these results are doubtful; see the notes after them.", "structure": {"origin_choice": 2, "cell": {"a": 3.68, "c": 8.712}, "sites": [["Cu", "2a", 0.75, 0.25, 0], ["Sc", "2c", 0.25, 0.25, 0.3852], ["O", "2b", 0.75, 0.25, 0.5], ["Se", "2c", 0.25, 0.25, 0.8054]], "relaxed_in": "r²SCAN", "starting_structure": "a calculated one from the Open Quantum Materials Database"}, "values": {"net_doping_per_cm3": [1e+18, 1e+19, 1e+20, 1e+21], "seebeck_coefficient_microvolt_per_K": {"300 K": [603, 408, 231, 84], "600 K": [714, 515, 320, 139], "900 K": [752, 562, 365, 174]}, "seebeck_coefficient_with_scattering_by_density_of_states_microvolt_per_K": {"300 K": [455, 263, 118, 44], "600 K": [612, 415, 230, 93], "900 K": [685, 491, 298, 131]}, "seebeck_coefficient_by_axis_microvolt_per_K": {"a": {"300 K": [606, 411, 235, 88], "600 K": [719, 521, 326, 144], "900 K": [760, 567, 370, 178]}, "c": {"300 K": [582, 386, 205, 30], "600 K": [658, 459, 262, 63], "900 K": [644, 499, 302, 108]}}, "conductivity_over_relaxation_time_1e18_per_ohm_m_s": {"300 K": [0.033, 0.33, 3.2, 28], "600 K": [0.028, 0.28, 2.8, 25], "900 K": [0.025, 0.25, 2.4, 22]}, "conductivity_over_relaxation_time_by_axis_1e18_per_ohm_m_s": {"a": {"300 K": [0.043, 0.43, 4.2, 39], "600 K": [0.039, 0.39, 3.8, 35], "900 K": [0.035, 0.34, 3.4, 32]}, "c": {"300 K": [0.012, 0.12, 1.1, 6.8], "600 K": [0.0077, 0.077, 0.74, 4.6], "900 K": [0.0052, 0.05, 0.48, 3.4]}}, "undoped_seebeck_coefficient_microvolt_per_K": {"900 K": 143}, "undoped_seebeck_coefficient_with_scattering_by_density_of_states_microvolt_per_K": {"900 K": 423}, "undoped_seebeck_coefficient_by_axis_microvolt_per_K": {"a": {"900 K": 391}, "c": {"900 K": -678}}, "undoped_conductivity_over_relaxation_time_1e18_per_ohm_m_s": {"900 K": 0.0033}, "undoped_conductivity_over_relaxation_time_by_axis_1e18_per_ohm_m_s": {"a": {"900 K": 0.0038}, "c": {"900 K": 0.0023}}, "undoped_carriers_of_each_sign_per_cm3": {"900 K": 7.7e+16}, "fermi_level_below_the_valence_band_top_eV": {"300 K": [-0.09, -0.03, 0.03, 0.15], "600 K": [-0.27, -0.15, -0.03, 0.12], "900 K": [-0.48, -0.3, -0.12, 0.09]}, "conductivity_mass_in_electron_masses": {"300 K": [0.86, 0.86, 0.88, 1.0], "600 K": [1.0, 1.0, 1.0, 1.1], "900 K": [1.1, 1.1, 1.2, 1.3]}, "seebeck_mass_in_electron_masses": {"300 K": [2.3, 2.4, 2.7, 2.9], "600 K": [2.7, 2.8, 2.8, 2.8], "900 K": [2.6, 2.6, 2.6, 2.6]}, "highest_power_factor_over_relaxation_time_1e10_W_per_m_K2_s": {"300 K": 23, "600 K": 50, "900 K": 68}, "doping_at_that_power_factor_per_cm3": {"300 K": 4e+20, "600 K": 7e+20, "900 K": 1e+21}, "seebeck_coefficient_at_that_power_factor_microvolt_per_K": {"300 K": 134, "600 K": 162, "900 K": 174}, "gap_of_these_bands_eV": 1.45}, "ground_state": {"method": "r²SCAN", "program": "dft", "energy_above_hull_meV_per_atom": 61, "magnetic_order": "none"}, "notes_on_the_results": {"notes": ["The bands have a gap of 1.45 eV, against a gap of 1.51 eV without spin–orbit coupling.", "Within 0.3 eV of their top, the valence bands have maxima at Γ (one valley) and at Γ (one valley, 0.11 eV lower).", "The sums count the calculated bands' states within 1.2 eV of the band edges, with BoltzTraP2's limit on the Fermi function's argument (fd._FD_XMAX) set to 60. For the second set, our script finds the mean squared velocity at each energy in bins of 0.005 meV, on up to eight randomly shifted k-meshes.", "BoltzTraP2 interpolated the bands from 795 k-points that symmetry leaves distinct, and misses further points near the edges by about 1 meV. The crystal's lattice planes lie up to 8.7 Å apart, so each k-point near a band edge was put on a line of 12 across the zone, at right angles to those planes. As a check, the sums were repeated with lines of half as many, and with a Fourier series that is smoother from one line to the next, each time with other random shifts. That changes the given tables of Seebeck coefficients and conductivities by 1% or less, with a coefficient's size taken as at least 86 μV/K and at most 500.", "The undoped values hang on the gap, and the coefficient above all on the assumption that electrons and holes have the same relaxation time. At 900 K they hold only for a perfect crystal, since a real one's defects can outnumber so few carriers. At 300 and 600 K so few carriers cross the gap that they aren't given.", "The highest power factor is sought among the dopings of 10¹⁷ to 10²¹ per cm³ that give the coefficient the carriers' own sign, and leave the Fermi level within 0.5 eV of the gap. At 900 K it is still rising at one of those limits."]}, "run_times": {"this_property": ["r²SCAN+SOC single point with band energies, 3 runs (8 atoms, 72 k-points): from 9 s (bands at 40 k-points) to 19 s (bands at 211 k-points) on 16 vCPUs (Intel Xeon), summing to 43 s.", "r²SCAN+SOC single point with band energies, 2 runs (8 atoms, 72 k-points): 60 s (bands at 214 k-points) and 1.9 min (bands at 215 k-points) on 4 vCPUs (Intel Xeon).", "BoltzTraP2, band interpolation and Boltzmann transport, 3 runs (8 atoms, 10 bands): from 26 s to 27 s (both of those: 795 irreducible k-points) on 4 vCPUs (AMD EPYC), summing to 79 s.", "BoltzTraP2, band interpolation and search for valleys (8 atoms, 10 bands, 372 irreducible k-points): 3 s on 4 vCPUs (Intel Xeon).", "Together these used 28 vCPU-minutes."]}}